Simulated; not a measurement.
{"formula": "MgIr2", "space_group": "P6_3/mmc", "property": "phonon-limited electrical resistivity", "method": {"name": "Harmonic phonons and their coupling to the electrons by linear response in PBEsol, with spin–orbit coupling, and then the Boltzmann equation, whose result our own script scales to the converged plasma energy", "program": "dft", "known_error": "In our tests on 16 heavy metals it gave 0.6 to 1.3 times the measured resistivities, and typically 0.85 times."}, "notes": ["The mesh of phonons stands for a supercell 15 Å wide. The electrons' smearing of 0.4 eV, with which the phonons were calculated, can hide a weak charge-density wave. For the sums over the Fermi surface, the phonons and their coupling were interpolated onto a much denser mesh.", "The resistivity that is given without an axis is the inverse of the conductivity's mean over directions, the mean free path is a mean too, and the plasma energy a root mean square.", "In our tests on 19 superconductors, which were without spin–orbit coupling, λ in PBEsol missed the value inferred from experiment by a factor of 1.4 on average.", "It's in PBEsol since we don't run r²SCAN's linear response with spin–orbit coupling."], "caution": "Some of these results are doubtful; see the notes after them.", "values": {"resistivity_300K_microohm_cm": 50, "resistivity_by_axis_300K_microohm_cm": {"a": 55, "c": 43}, "resistivity_rise_300K_percent_per_K": 0.35, "resistivity_77K_microohm_cm": 9.3, "resistivity_of_8nm_wire_along_best_of_three_axes_300K_microohm_cm": 54, "current_weighted_mean_free_path_300K_nm": 3.2, "drude_lifetime_300K_fs": 7.5, "electronic_thermal_conductivity_by_wiedemann_franz_300K_W_per_m_K": 15, "plasma_energy_eV": 3.6, "plasma_energy_by_axis_eV": {"a": 3.5, "c": 3.8}, "root_mean_square_fermi_speed_1e6_m_per_s": 0.33, "states_of_both_spins_at_fermi_level_per_eV_per_atom": 0.71, "electron_phonon_coupling_lambda": 0.53, "transport_electron_phonon_coupling": 0.55, "phonon_energy_below_which_half_of_the_transport_coupling_lies_meV": 13, "phonon_energy_below_which_half_of_the_resistivity_at_77K_lies_meV": 12}, "structure": {"cell": {"a": 5.166, "c": 8.39}, "sites": [["Mg", "4f", "1/3", "2/3", 0.0695], ["Ir", "2a", 0, 0, 0], ["Ir", "6h", 0.828, 0.656, 0.25]], "relaxed_in": "r²SCAN", "starting_structure": "a measured one from the Crystallography Open Database"}, "ground_state": {"method": "r²SCAN", "program": "dft", "energy_above_hull_meV_per_atom": 16, "magnetic_order": "none"}, "notes_on_the_results": {"notes": ["The values aren't for the structure given, but for the one to which it relaxes again in PBEsol without spin–orbit coupling, where its volume is 0.8% smaller.", "In μΩ cm, the resistivity is 1207 times the transport coupling, λ_tr, over the square of the plasma energy in eV, times 0.97 for how fully 300 K excites the phonons, and times 1.02 for the rest: the current favours the states that scatter least, and the bands change within kT of the Fermi level. The rise with temperature and the value at 77 K are by Ziman's formula, which at 77 K lay 10 to 80% above the full Boltzmann equation in our tests.", "The wire is a square one along c, the best of three directions at right angles, whose walls scatter every electron diffusely. Wires in other directions may differ: in our two tests on cubic metals, they gave up to 7% more in NiAl, and about twice as much in ReO₃.", "The mean free path isn't scaled to the converged plasma energy, and its convergence with the mesh for the Fermi surface wasn't checked. With an eighth of the points on the mesh for the Fermi surface, the resistivity comes out within 1%, and the wire's differs by under 1%. The full mesh's density of states is within 3% of the converged one. The phonons' own mesh wasn't refined. At q = (0.5, 0, 0) and q = (0.5, 0, 0.5) in the reciprocal axes of the cell that is given, where a distortion would double the primitive cell, the phonons are merely interpolated, so an instability there could be missed."]}, "run_times": {"this_property": ["PBEsol single point, 2 runs (12 atoms): 4 s (75 k-points) and 18 s (600 k-points) on 4 vCPUs (AMD EPYC).", "PBEsol relaxation (12 atoms, 245 k-points, 5 steps): 16 s on 4 vCPUs (AMD EPYC).", "PBEsol+SOC DFPT electron–phonon coupling with its ground state, Boltzmann resistivity and Eliashberg equations (12 atoms, 144 k-points, 18-point q-mesh, 3,888-point fine k- and q-mesh): 44 min on 60 vCPUs (Intel Xeon).", "Together these used 44 vCPU-hours."]}}